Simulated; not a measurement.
{"formula": "FeAl12", "space_group": "Im-3", "property": "magnetic ordering temperature, exchange couplings and magnons", "method": {"name": "r²SCAN linear response, with a classical Monte Carlo", "program": "The DFT code and UppASD 6.0.2"}, "notes": ["The spins are turned slightly, with all the electrons free to relax, and the energy is mapped on E = −Σ J e·e over pairs of unit vectors, so a positive J favours parallel spins.", "The Curie–Weiss temperature is much rougher than an ordering temperature, and can have the wrong sign where couplings compete.", "A coupling's neighbours are the number of such pairs that an atom of its first site has, on average.", "The remaining notes are on the crystal's structure and ground state.", "r²SCAN puts the magnetic metals Cr, Fe and Co too low in energy beside many of their compounds, so one that has been made can seem unstable, most of all where that element is among its competing phases.", "r²SCAN can give a metal moments that are too large, or that the real one lacks, and can choose the wrong order."], "caution": "Some of these results are doubtful; see the notes after them.", "structure": {"cell": {"a": 7.426}, "sites": [["Fe", "2a", 0, 0, 0], ["Al", "24g", 0, 0.1874, 0.3051]], "relaxed_in": "r²SCAN", "starting_structure": "a calculated one, made by putting other elements into a structure from the Materials Project or the Crystallography Open Database and relaxing it with the learned potential PET-OMat"}, "values": {"neel_temperature_K": 410, "mean_field_temperature_K": 458, "curie_weiss_temperature_K": -237, "model_keeps_the_order": true, "magnon_bandwidth_meV": 292, "mean_spins_with_what_they_induce_μB": {"Fe": 0.95}, "chief_couplings": [{"pair": "Fe–Fe", "distance_Å": 6.43, "neighbours": 8, "spins": "opposed", "J_meV": -7.85}, {"pair": "Fe–Fe", "distance_Å": 7.43, "neighbours": 6, "spins": "parallel", "J_meV": 2.81}, {"pair": "Fe–Fe", "distance_Å": 12.31, "neighbours": 24, "spins": "opposed", "J_meV": -1.05}, {"pair": "Fe–Fe", "distance_Å": 12.86, "neighbours": 8, "spins": "parallel", "J_meV": 0.68}, {"pair": "Fe–Fe", "distance_Å": 16.6, "neighbours": 12, "spins": "parallel", "J_meV": 0.68}, {"pair": "Fe–Fe", "distance_Å": 16.6, "neighbours": 12, "spins": "parallel", "J_meV": -0.42}]}, "ground_state": {"method": "r²SCAN", "program": "dft", "energy_above_hull_meV_per_atom": 24, "magnetic_order": "antiferromagnetic"}, "notes_on_the_results": {"notes": ["In this calculation it is a metal.", "All of one atom's couplings add up to: Fe +118 meV. In such a sum each counts as positive where it favours this order. The model fades them out between 12 and 24 Å, and each sum is of the faded ones, though the chief couplings are given whole. In the model, parallel spins lie 90 meV per spin above this order, with the structure held.", "In the model this order is stable against every small turn, so no spiral, canting or other order lies lower.", "Moments this small change their size as they turn, which the model leaves out, so the temperatures may be wrong by a factor of two or more.", "The magnons are from linear spin-wave theory without anisotropy, and long waves travel at 180 km/s. But the long waves depend too much on distant couplings for that to be given as a value. The higher magnons would be broadened by the electrons' spin flips. The model holds these small moments at a fixed size, so its magnons may be far off.", "The response is on a k-mesh of 250 points, with a smearing of 0.1 eV.", "A metal's distant couplings converge slowly. In our test on 142 metals of up to 16 atoms, by the force theorem, a k-mesh 1.5 times as fine, with the couplings faded out by 36 Å, changed the mean-field temperature by a median 1%. It changed those stiffnesses and magnon speeds that we would give as values by a median 3%, and one in ten by over 14%, and it reversed the order's stability against small turns in 9 of the metals."]}, "run_times": {"this_property": ["r²SCAN single point (26 atoms, 54 k-points, spin-polarised, light settings): 9 s on 4 vCPUs (AMD EPYC).", "r²SCAN single point with exchange couplings (26 atoms, 250 k-points, spin-polarised): 8.8 min on 8 vCPUs (Intel Xeon).", "UppASD, classical Heisenberg Monte Carlo temperature scan with the model's ground state and spin waves (2 spins and 282 couplings per cell, supercells of some thousands of spins): 2.6 min on 2 vCPUs (Intel Xeon).", "Together these used 76 vCPU-minutes."]}}